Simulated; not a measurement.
{"material": "amorphous Sb₂₅Se₇₅", "nominal_atomic_percent": {"Sb": 25.0, "Se": 75.0}, "how_its_cells_were_made": "A learned potential (a NEP) made 4 melts of about 100 atoms. Molecular dynamics on the forces of r²SCAN+rVV10, by our DFT code at Γ and a low cutoff, cooled them from 1200 to 300 K at 14 K/ps, under 0.3 GPa. The same functional and build, without spin, then relaxed each glass's atoms and volume at 0 K. The load was chosen to bring six trial glasses near their measured densities when a learned potential cooled them. So fast a quench leaves more disorder than a real glass has, and keeps some of its melt's bonds. The composition may really crystallise or unmix.", "cell": "Number 2 of 4. One cell's values scatter about the glass's.", "atoms_in_the_cell": {"Sb": 26, "Se": 77}, "structure": {"method": "A quench on DFT's forces, last relaxed in r²SCAN+rVV10 by our DFT code.", "cubic_cell_side_angstrom": 14.852, "positions_angstrom": {"Sb": [[0.07, 2.87, 0.13], [0.72, 0.01, 2.68], [13.73, 9.49, 12.35], [2.51, 12.53, 11.62], [3.82, 13.83, 0.46], [5.73, 0.66, 3.3], [5.4, 9.12, 4.25], [10.04, 12.36, 2.77], [12.74, 11.09, 5.54], [11.37, 9.49, 0.67], [9.09, 5.02, 5.63], [7.47, 8.24, 14.4], [6.09, 11.88, 12.91], [2.46, 8.86, 10.31], [10.75, 2.33, 2.09], [2.47, 13.69, 8.03], [1.25, 2.34, 10.17], [9.52, 7.01, 10.4], [8.0, 2.27, 14.49], [7.43, 12.3, 8.0], [7.41, 0.47, 10.91], [5.25, 1.27, 7.33], [0.42, 8.34, 6.67], [7.63, 3.93, 8.63], [2.14, 11.46, 4.19], [10.75, 12.16, 11.94]], "Se": [[12.98, 5.19, 6.41], [0.73, 13.04, 9.82], [12.66, 8.82, 6.82], [11.17, 6.23, 2.54], [14.41, 2.3, 2.62], [6.04, 6.34, 2.07], [6.44, 0.47, 13.3], [3.94, 1.31, 5.09], [12.72, 2.81, 9.64], [10.94, 0.39, 5.07], [11.43, 12.08, 0.57], [5.13, 6.56, 11.6], [5.09, 4.19, 2.17], [7.77, 1.41, 6.34], [4.01, 11.02, 10.14], [12.02, 13.92, 3.45], [3.13, 6.08, 4.74], [9.01, 5.65, 12.59], [10.48, 14.47, 13.16], [9.54, 7.03, 4.06], [10.96, 10.15, 3.85], [2.14, 4.75, 6.33], [8.46, 10.09, 8.84], [4.82, 4.23, 11.51], [5.13, 7.14, 9.31], [13.98, 0.85, 10.16], [5.04, 10.91, 6.14], [7.09, 3.63, 11.28], [14.36, 0.77, 6.17], [14.24, 5.69, 4.48], [7.43, 10.36, 1.17], [2.3, 1.5, 7.99], [9.52, 13.9, 8.4], [12.26, 0.12, 6.99], [7.71, 12.67, 11.02], [1.52, 9.71, 12.59], [5.17, 3.8, 7.87], [0.58, 13.53, 6.16], [9.91, 1.1, 11.44], [8.21, 3.22, 3.9], [1.44, 5.83, 11.76], [5.1, 13.08, 2.59], [11.29, 12.76, 9.46], [0.27, 9.42, 9.08], [12.94, 4.54, 0.09], [5.08, 7.47, 0.23], [11.34, 3.75, 5.53], [2.67, 10.62, 6.63], [9.45, 9.7, 6.67], [3.15, 9.32, 3.03], [1.72, 12.21, 0.82], [11.07, 6.82, 12.97], [13.37, 12.05, 12.26], [1.33, 6.43, 14.05], [11.65, 2.59, 14.48], [14.6, 10.46, 3.79], [8.94, 0.57, 1.41], [8.05, 12.1, 14.58], [7.4, 14.37, 4.97], [5.53, 3.01, 0.2], [8.0, 11.25, 5.59], [6.54, 9.38, 12.28], [1.14, 6.17, 7.97], [14.84, 13.74, 0.46], [2.96, 1.28, 11.89], [13.86, 9.1, 0.08], [4.09, 14.47, 10.68], [10.51, 9.19, 13.02], [7.36, 6.59, 8.64], [8.91, 4.2, 1.8], [13.09, 7.38, 3.32], [2.05, 4.58, 0.43], [2.8, 1.12, 1.49], [12.91, 4.0, 11.67], [10.47, 5.31, 8.9], [14.04, 5.98, 11.1], [5.07, 6.99, 5.78]]}}, "density": {"method": "The volume that r²SCAN+rVV10 gave in our DFT code, after its own quench.", "known_error": "It wasn't checked against measurements of glasses with Sb or Te.", "g_per_cm3": 4.69}, "thermal_conductivity": {"method": "Calculated by the harmonic theory of Allen and Feldman, in r²SCAN+rVV10 without spin, by our plane-wave PAW DFT code. That relaxed the cell's atoms again at its volume, to 0.003 eV/Å, and found its force constants by perturbation theory, at 300 eV and Γ. They were interpolated to 4×4×4 wavevectors, with the long-ranged forces of the Born charges. A mode's diffusivity sums its couplings to the others by the heat flux, and we gave that sum's delta function a Gaussian's standard deviation of 0.32 meV, which is four spacings of the lower half of the modes. The modes have Bose–Einstein statistics, and the structure is frozen at every temperature. Anharmonicity, the long free paths of sound waves, any electrons' heat and a film's interfaces are left out.", "known_error": "It usually reads low, and it failed its check on changes. For about 35 chalcogenide glasses and films at room temperature, it gave a median of about 0.75 of the measured value, and 0.6 to 1.15 for eight in ten. Most bulk selenides read about 0.7, as did Ge₂Sb₂Te₅, the best-measured film, while one laboratory's films and two Te-rich glasses mostly read high. It followed the changes among bulk Ge–Ga–Se glasses, but among like tellurides it did worse than assuming none. Other temperatures are unchecked, and many such glasses soften or crystallise below 600 K. Those checks were on cells that learned potentials had cooled, and none has tested cells that DFT cooled.", "cautions": ["Some of these results are doubtful; see the notes after them."], "at_300_k_w_per_m_k": 0.127, "along_x_y_and_z_at_300_k_w_per_m_k": [0.127, 0.124, 0.131], "by_temperature_w_per_m_k": {"100 K": 0.117, "150 K": 0.123, "200 K": 0.125, "250 K": 0.126, "300 K": 0.127, "400 K": 0.128, "500 K": 0.128, "600 K": 0.128}, "notes_on_the_results": {"cautions": ["In this cell, some interpolated modes away from Γ are imaginary, and are left out."]}}, "dielectric_response": {"method": "Perturbation theory in r²SCAN+rVV10 by our DFT code, on one shifted k-point, with the ions' part from the harmonic modes at Γ. One soft mode can dominate that part in a cell.", "known_error": "These weren't checked against measurements, and defect levels in a quenched cell's gap can inflate them. In 99 chalcogenide cells the electronic constant was a median 6% above that of a method in VASP, and the static one 9%. In this cell, the program warned that the k-points may be too few for this response.", "electronic_dielectric_constant": 8.66, "static_dielectric_constant": 15.7, "mean_born_charges_e": {"Sb": 2.64, "Se": -0.89}}, "run_times": ["r²SCAN+rVV10 relaxation, perturbation theory with a field and Allen–Feldman sums in our DFT code (103 atoms): 6,450 s on 16 vCPUs (Intel Xeon)."]}